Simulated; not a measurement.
{"formula": "Ca12AgZn6", "space_group": "Im-3", "property": "magnetic moments under pressure", "method": {"name": "r²SCAN, from cells of slightly less and more volume with the shape and atoms relaxed, at 0 K", "program": "dft", "known_error": "In our tests of r²SCAN on three strongly magnetic metals, the net moment's fall with pressure was within 12% of the measured one in two of them, but three times too small in YFe₂, and in 29 crystals whose d ln m/d ln V was 1 or more, another meta-GGA found no magnetic order in half, and typically differed by a factor of two in the rest."}, "caution": "The crystal's structure or ground state is in some doubt; see the notes after the results.", "structure": {"cell": {"a": 10.481}, "sites": [["Ca", "24g", 0, 0.1843, 0.2937], ["Ag", "2a", 0, 0, 0], ["Zn", "12e", 0.1195, 0, 0.5]], "relaxed_in": "r²SCAN", "starting_structure": "a calculated one from the Alexandria database"}, "values": {"log_moment_slope_with_log_volume": null, "hydrostatic_bulk_modulus_GPa": null}, "ground_state": {"method": "r²SCAN", "program": "dft", "energy_above_hull_meV_per_atom": 51, "magnetic_order": "ferrimagnetic"}, "notes_on_the_results": {"notes": ["The moments end in another state, even with no strain, so the numbers that follow may be far off, and don't count as results. With 2% less and more volume (steps of 0.02 in ln V), and the shape and atoms relaxed, in the same magnetic order, the pressure changes by +0.53 and −0.49 GPa, which is a bulk modulus of 25.4 GPa. The integral of the spin density's size, which is 0.16 μB per atom, changes by +3.83% when squeezed and by −3.49% when stretched, so d ln m/d ln V is −1.83.", "The remaining notes are on the crystal's structure and ground state.", "DFT often gives a metal weak moments that the real one lacks, so this one's may not be real."]}, "run_times": {"this_property": ["r²SCAN relaxation in a fixed cell, 3 runs (19 atoms, 6×6×6 k-mesh, spin-polarised, 3 steps): 2.8 to 3.5 min each on 16 vCPUs (Intel Xeon), summing to 9.4 min."]}}